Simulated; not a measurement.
{"formula": "Rb2TlCo2F7", "space_group": "Imm2", "property": "orbital make-up of the electronic states", "method": {"name": "r²SCAN+U (U = 2.3 eV on Co), with Löwdin's projections of the states", "program": "our DFT code", "known_error": "In our tests on eleven compounds of Cr to Ni, VASP's U, which acts on other orbitals than our DFT code's, gave the d states 1 to 9 points more of the valence edge, in one made the lowest empty state another band's, and moved the d states' centre up by up to 0.4 eV and the anion's p down by up to 0.6 in the five where those were compared, while another choice of orbitals often changes a share by 10 to 60% of itself."}, "notes": ["Our DFT code projects the states on free atoms' orbitals, made orthogonal by Löwdin's method, and our own script averages over energy, so counts and shares are approximate.", "A shell's centre is the mean energy of the middle 80% of its filled states, over all its element's atoms, and its marks are the means around their 10% and 90% points. Its count includes its share of the bonds, so a formally empty shell has one too.", "What a shell has below the lowest energy that is counted, as in the 2s bands of N, O and F, is left out, so its count can be short.", "Energies are from the valence-band top, and states are counted down to −12 eV, or −17 for Rb 4p and Tl 6s. A shell may have gaps between its marks, so its centre is a mean and needn't be a level. Weight in a distant band can pull a mark far out, and the centre too.", "The U lowers the filled states of the shell that it acts on and raises the empty ones, so these figures depend on its size.", "The shares of the highest filled and the lowest empty state are means over any states that are degenerate with them. Those within 0.3 eV can differ, since a flatter band nearby can outweigh that state.", "The rest of the states lies in shells that aren't named, such as most elements' outer s, or in no orbital, as between the atoms. Most metals' empty p shells aren't projected on, so their neighbours' counts and shares take in part of that weight.", "These states are calculated without spin–orbit coupling, which would split Rb 4p and Tl 6p.", "The remaining notes are on the crystal's structure and ground state.", "In our tests on five chlorides and bromides, the gap in r²SCAN with a U was up to 1.5 eV too narrow. We have tested no fluoride, whose gap may be several eV too narrow.", "r²SCAN+U can choose the wrong magnetic order, or give one to a crystal that really has none.", "With a U, an order of the d orbitals can distort a crystal far more than it really does."], "caution": "The crystal's structure or ground state is in some doubt; see the notes after the results.", "values": {"filled_shells": {"Rb 4p": {"electrons_per_atom": 6.0, "centre_eV": -8.99, "lower_mark_eV": -9.2, "upper_mark_eV": -8.7}, "Tl 6s": {"electrons_per_atom": 1.9, "centre_eV": -2.31, "lower_mark_eV": -5.3, "upper_mark_eV": -0.7}, "Tl 6p": {"electrons_per_atom": 0.5, "centre_eV": -3.95, "lower_mark_eV": -5.1, "upper_mark_eV": -2.2}, "Co 3d": {"electrons_per_atom": 7.1, "centre_eV": -2.13, "lower_mark_eV": -5.2, "upper_mark_eV": 0.0}, "F 2p": {"electrons_per_atom": 5.7, "centre_eV": -3.35, "lower_mark_eV": -5.2, "upper_mark_eV": -1.8}}, "shares_within_0.3_eV_of_the_valence_band_top_percent": {"Co 3d": 82, "F 2p": 16, "Tl 6s": 1}, "shares_within_0.3_eV_of_the_conduction_band_bottom_percent": {"Co 3d": 96, "F 2p": 3, "the rest": 1}, "shares_of_the_highest_filled_state_percent": {"Co 3d": 83, "F 2p": 17}, "shares_of_the_lowest_empty_state_percent": {"Co 3d": 95, "F 2p": 3, "Tl 6p": 1, "the rest": 1}}, "structure": {"cell": {"a": 4.136, "b": 21.992, "c": 4.137}, "sites": [["Rb", "4d", 0, 0.1851, 0], ["Tl", "2a", 0, 0, 0.0062], ["Co", "4d", 0, 0.4059, 0.0018], ["F", "2b", 0, 0.5, 0.997], ["F", "4d", 0, 0.0945, 0.5008], ["F", "4d", 0, 0.3137, 0.004], ["F", "4d", 0, 0.4054, 0.5016]], "relaxed_in": "r²SCAN+U (U = 2.3 eV on Co)", "starting_structure": "a calculated one from the Alexandria database"}, "ground_state": {"method": "r²SCAN+U", "program": "our DFT code", "energy_above_hull_meV_per_atom": 18, "magnetic_order": "antiferromagnetic"}, "notes_on_the_results": {"notes": ["The highest energy at which Rb 4p holds most of the states is −8.75 eV, and the next band begins 2.65 eV above that.", "The remaining notes are on the crystal's structure and ground state.", "The crystal's structure is within 0.1 Å of space group I4/mmm.", "The crystal's relaxation began in space group I4/mmm with 12 atoms in the primitive cell, and didn't keep that symmetry.", "The electrons with a U may settle in several states, and this is the lowest that a search found in this cell."]}, "run_times": {"this_property": ["Our DFT code, r²SCAN+U single point with density of states (24 atoms, 75 k-points, 500-point k-mesh for the density of states, spin-polarised): 14 min on 16 vCPUs (Intel Xeon)."]}}